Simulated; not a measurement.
{"formula": "ZnTe", "space_group": "P6_3mc", "property": "point defect", "of": {"defect": "I on Te's site"}, "method": {"name": "r²SCAN+rVV10 supercell at one k-point, searched from several starting structures in PBEsol, corrected for its size, and set against HSE06's band edges", "program": "VASP 6.6.1, with our DFT code for the band edges and the permittivity, and pydefect 0.10.1 for the correction", "known_error": "Twenty donors' levels were 0.15 eV from measured ones on average, but the seven deeper than 0.1 eV were 0.4 off and the worst 1.4; formation energies were 0.5 eV off for Schottky and Frenkel pairs, nearly all in halides, and a like calculation of neutral oxygen vacancies was 0.8 eV off."}, "notes": ["Charges from +1 to −1 were calculated, in a supercell of 48 atoms whose images lie 11.1 Å apart. There, at one mean-value k-point, away from Γ, VASP relaxed 13 defect structures with PBEsol, and then, with r²SCAN+rVV10, the best at each charge that the defect held. A relaxation stops, often at its first step in the second functional, once it is predicted to gain under 4 meV more in the first or 8 meV in the second, and that gain is counted. One that runs out of steps may have up to 50 meV left. The size correction (after Kumagai and Oba) uses a static permittivity of 9.8 to 10.3 by axis.", "Only the nearest neighbours are listed, so longer bonds may be left out.", "The remaining notes are on the crystal's structure and ground state.", "A real form can lie above another if it is made at high pressure or temperature. DFT can also misrank two forms, as r²SCAN puts rutile above anatase, and hcp Co above bcc.", "The gap in r²SCAN+rVV10 is typically 20 to 30% too narrow, by our tests.", "With spin–orbit coupling a gap in r²SCAN+rVV10 is usually too narrow, so it needn't be nearer the real one than the gap without."], "values": {"host_band_gap_eV": 2.34, "stable_charges": [1, -1], "transition_levels": [{"charges": "+1/-1", "above_valence_band_eV": 2.1, "below_conduction_band_eV": 0.25}], "formation_energy_with_fermi_level_at_valence_band_top_eV": {"+1": -0.35, "0": 1.92, "-1": 3.84}, "formation_energy_with_fermi_level_in_mid_gap_eV": 0.82, "growth_for_these_energies": {"favours_the_defect": "most", "chemical_potentials_from_elements_at_0_K_eV": {"I": -1.06, "Te": -1.06}, "in_equilibrium_with": ["I₂ gas at 1000 K and 1 bar", "elemental Zn"]}, "capture_of_a_carrier": {"charge_before": -1, "captures": "hole", "zero_phonon_line_eV": 1.92, "relaxation_energy_eV": 0.4, "mean_phonon_energy_meV": 12, "huang_rhys_factor": 33.8, "classical_barrier_to_nonradiative_capture_eV": 1.46, "emission_peak_if_radiative_eV": 1.52, "emission_width_at_300_K_eV": 0.34}}, "structure": {"cell": {"a": 4.288, "c": 7.065}, "sites": [["Zn", "2b", "1/3", "2/3", 0], ["Te", "2b", "1/3", "2/3", 0.3732]], "relaxed_in": "r²SCAN+rVV10", "starting_structure": "a measured one from the Crystallography Open Database"}, "ground_state": {"method": "r²SCAN+rVV10", "program": "our DFT code", "energy_above_hull_meV_per_atom": 6, "magnetic_order": "none"}, "notes_on_the_results": {"notes": ["Aligned by the mean electrostatic potential, HSE06's valence-band top lies 0.25 eV below r²SCAN+rVV10's, and its conduction-band bottom 0.22 eV above r²SCAN+rVV10's, whose gap is 1.88 eV with the supercell's settings. These values leave out spin–orbit coupling, which narrows the ground state's gap by 0.28 eV. Unless it is said below, a deep level stays put while those edges move, so its depth changes by that edge's shift.", "The level (+1/−1) takes more than one electron at once (negative U), and there the charge 0 lies 0.18 eV higher.", "At a charge of +1, it has 4 Zn at 2.84 to 2.87 Å, where Te had 4 Zn at 2.63 Å. At a charge of −1, it has 3 Zn at 2.76 Å, where Te had 4 Zn at 2.63 Å (of which 1 Zn is now 4.81 Å away), and one Zn atom has moved 2.2 Å away from the defect's site.", "At a charge of −1 the defect can capture a hole from the valence-band top, which frees 1.92 eV. The atoms then move, by 6.9 amu^½ Å in mass-weighted distance, and give 0.40 eV to phonons, so the emission peaks at 1.52 eV. Of that relaxation, 0.04 eV is the correction for the cell's size, mostly for the ions' polarisation beyond it. The motion and its forces are only those within the cell. By the forces that set off that motion, the phonons' mean energy is 12 meV, and so the Huang–Rhys factor is 34. That makes the band 0.16 eV wide at half its height in the cold, and 0.34 eV at 300 K. The two states' parabolas cross 1.5 eV up, which is the classical barrier to capture without light. Any error in HSE06's gap passes into these energies. This capture is at the level (0/−1), 1.92 eV above the valence-band top and 0.42 eV below the conduction-band bottom. That isn't among the levels above, since the state at a charge of 0 misses being stable by 0.18 eV where it comes nearest. In that state, with one unpaired electron and 40% of the atoms' spin on one Zn, it has 3 Zn at 2.76 Å, where Te had 4 Zn at 2.63 Å (of which 1 Zn is now 4.11 Å away), and one Zn atom has moved 1.5 Å away from the defect's site. Stiff modes rule the phonons' mean energy, so the Huang–Rhys factor is a lower bound. In our tests in GaN, this method's emission peaks were 0.15 to 0.9 eV too low.", "I₂ is taken as no richer than at 1000 K and 1 bar, and all else is at 0 K. With the Fermi level less than 0.35 eV above the valence-band top its energy is below zero, so it would form until it had pushed the Fermi level back.", "The remaining notes are on the crystal's structure and ground state.", "The crystal lies 6 meV per atom above another structure of this formula, a measured one (COD 1540181) in space group F-43m."]}, "run_times": {"this_property": ["Our DFT code, r²SCAN single point, 2 runs (4 atoms): 5 s (108 k-points) and 8 s (486 k-points) on 4 vCPUs (AMD EPYC).", "Our DFT code, r²SCAN single point with band energies, 3 runs (4 atoms): from 5 s (108 k-points, bands at 3 k-points) to 9 s (108 k-points, bands at 64 k-points) on 4 vCPUs (AMD EPYC), summing to 21 s.", "Our DFT code, HSE06 single point with band energies (4 atoms, 108 k-points, bands at 2 k-points): 36 s on 16 vCPUs (AMD EPYC).", "Our DFT code, r²SCAN DFPT Γ-point phonons, permittivity and Born charges with their ground state (4 atoms, 196 k-points, 600-point k-mesh for the density and further k-points of its own for the field's response): 79 s on 4 vCPUs (AMD EPYC).", "pydefect, finite-size charge corrections, 17 runs: 2 to 4 s each on 4 vCPUs (AMD EPYC), summing to 41 s.", "Its runs, timed or not, include those on the perfect crystal, and any on an element, but not those behind its hull of competing phases."]}}